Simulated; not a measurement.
{"film": "amorphous SiOCN with 11% H", "guest": "Zn", "method": "Plane-wave PAW DFT in our DFT code, at Γ, in fixed periodic cells with one added atom of the guest. Many starts were proposed by a learned potential, and r²SCAN found every structure here, with a cutoff of 330 eV, coarse grids and a held total spin. Energies are single points at those structures, with a free spin and the program's search for lower electronic states, in r²SCAN, r²SCAN+rVV10 and PBEsol at 570 eV, and in HSE06 and DD-PBE0 at 510 eV. (The cutoffs are smooth, and the program's warnings quote their upper ends, 10% higher.) Another method may prefer another site, spin or path than r²SCAN's. DD-PBE0 is PBE0 with 1/ε∞ of exact exchange, here 0.36. A full shell with a wide gap was tested for a magnetic state only in r²SCAN. There is no spin–orbit coupling, and no thermal or zero-point term. A cell's highest filled and lowest empty Kohn–Sham levels are given where they lie at the guest, shifted for its images, which can put them outside the gap.", "cells": "The film is modelled by 5 periodic cells, with no surface, which were chosen from 12 for a low energy and a wide gap. Each was built from chosen groups, with no dangling bond, by Wooten, Winer and Weaire's bond switching on our own rough springs, at a chosen 2.25 g/cm³, so its chemistry is assumed, and a deposited film has more defects. The learned potential PET-MAD-S 1.6 then relaxed each, with or without a brief anneal, and kept whichever of 40 or more local disturbances lowered it, and r²SCAN+rVV10 relaxed it to zero stress. This record uses 3 of them.", "check_against_measurements": "We found no measured energy of solution or charge level to check these against. Ten ions' bonds in silica, two silicate glasses and As₂Se₃ were a mean of 3.7% from those in X-ray absorption, and mostly too long, which missed our mark of 3%. The measured ions have compensating charges nearby, which these lack, and six are in a glass of another composition.", "known_errors": "Cells scatter by a median 0.14 eV, and in 10 trials another seed's first search moved the stablest energy by a mean of 0.15 eV (each about 6% of a typical one), and at worst by 0.65 eV. In cells four times as large, 9 energies at charge +1 moved by a mean of 0.02 eV (about 1%), 16 at +2 by 0.10 eV (2%), and 10 at higher charges by 0.25 eV (5%), and at worst by 0.53 eV. About a tenth of charged sites have a potential that is centred away from the guest, and can be further off. VASP's r²SCAN, at the same structures, differed from 21 energies of solution by a mean of 0.04 eV (1.5%). A search twice as hard found a site over 0.1 eV lower for 16 of 81 charges, and ended that much higher for 3. Real films have rarer and deeper sites, and other defects, than a few small cells do, and their density may differ.", "film_alone": {"atoms_in_a_cell": {"Si": 40, "O": 40, "N": 18, "C": 10, "H": 14}, "density_g_per_cm3": 2.35, "r²SCAN_permittivity_at_Γ_as_a_median_of_three_cells": {"static": 4.79, "optical": 2.75}, "gap_at_Γ_eV": {"r²SCAN": 4.75, "r²SCAN+rVV10": 4.66, "PBEsol": 4.15, "HSE06": 5.63, "DD-PBE0": 7.36}}, "definitions": "An energy of solution is that of moving one atom from its own crystal (hcp Zn, relaxed in each semilocal method on a dense mesh), or from the vacuum, to the lowest site found in a cell. Any electrons go to or from the middle of that method's gap. A real contact sets another Fermi level, and each eV higher adds the charge × 1 eV, so a negative energy needn't mean that the metal dissolves. A charge is the whole cell's, and needn't be the guest's oxidation state. Its images are corrected by Kumagai and Oba's scheme. Charges from 0 to +2 were tried. A learned potential relaxed over 100 starts in a cell, in its voids and its bonds, and at each charge r²SCAN relaxed the lowest few and some others. In cell 3 r²SCAN also started from low sites found there for Mg. The guest replaces no atom, so a slow reaction with the film could end lower. A charge has values only if r²SCAN leaves no loose electron, hole or spin in the film in at least half of the cells, though the film's own bonds may take up or give a pair of electrons. A level under 0 or over the gap lies in a band. Two of the film's atoms count as bonded up to 0.33 Å over their covalent radii's sum, unless both are Si, Ge, B or P and they share two or more N, O or C neighbours. A bond is listed as broken or made only if their distance also changes by over 0.5 Å, and a metal's contacts with metals, Si or Ge aren't listed.", "stablest_charge_at_mid-gap": {"r²SCAN": "0", "r²SCAN+rVV10": "0", "PBEsol": "0", "HSE06": "0", "DD-PBE0": "0"}, "its_mean_energy_of_solution_eV": {"from_its_crystal": {"r²SCAN": 0.46, "r²SCAN+rVV10": 0.43, "PBEsol": 0.68}, "from_the_free_atom": {"r²SCAN": -1.02, "r²SCAN+rVV10": -1.26, "PBEsol": -0.9, "HSE06": -0.67, "DD-PBE0": -0.77}}, "mean_charge_levels_over_the_valence_edge_eV": {"r²SCAN": {"+2/0": 0.97}, "r²SCAN+rVV10": {"+2/0": 0.99}, "PBEsol": {"+2/0": 0.88}, "HSE06": {"+2/0": 1.67}, "DD-PBE0": {"+2/0": 2.66}}, "methods_agree_on": {"the_stablest_charge": true, "the_sign_from_its_crystal": true, "the_sign_from_the_free_atom": true}, "by_charge": {"0": {"mean_from_its_crystal_eV": {"r²SCAN": 0.46, "r²SCAN+rVV10": 0.43, "PBEsol": 0.68}, "mean_from_the_free_atom_eV": {"r²SCAN": -1.02, "r²SCAN+rVV10": -1.26, "PBEsol": -0.9, "HSE06": -0.67, "DD-PBE0": -0.77}, "r²SCAN_lowest_sites": {"cell 1": {"from_its_crystal_eV": 0.96, "film's_bonds_changed": {"broken": {"N–H": 1}}, "neighbours_Å": "H 1.49, N 1.83", "guest's_Bader_charge_e": 0.9, "cell's_moment_μB": 0, "atoms_within_3.6_Å_of_the_guest_xyz": "H 0.97 -1.12 -0.02; N -1.29 1.29 0.12; Si -1.14 2.59 1.22; O 1.76 0.66 -2.52; Si -2.79 1.33 -0.73; H 1.39 -0.97 2.74; H 0.02 0.06 3.23; O 0.39 3.14 1.17; H -2.56 -0.80 -2.06"}, "cell 2": {"from_its_crystal_eV": 0.87, "film's_bonds_changed": {"broken": {"N–H": 1}}, "neighbours_Å": "H 1.53, N 1.91, N 2.39", "guest's_Bader_charge_e": 0.95, "cell's_moment_μB": 0, "atoms_within_3.6_Å_of_the_guest_xyz": "H -0.17 1.41 -0.55; N -0.28 -1.85 -0.35; N 1.31 0.59 1.91; H 2.11 1.09 1.51; H 1.64 1.51 -1.72; Si -1.24 -2.12 -1.72; O 0.87 -2.08 1.97; Si 0.35 -3.01 0.76; O -1.10 0.91 2.90; Si 1.75 -0.96 2.64; Si 0.34 1.63 2.94; N -0.55 -1.31 -3.13; H 2.64 -1.28 -2.08; N 2.50 1.32 -2.23"}, "cell 3": {"from_its_crystal_eV": -0.45, "film's_bonds_changed": {"broken": {"Si–C": 1}}, "neighbours_Å": "C 1.92, Si 2.28, O 2.42", "guest's_Bader_charge_e": 0.61, "cell's_moment_μB": 0, "highest_filled_level": {"over_the_film's_valence_edge_eV": 0.39, "share_on_the_guest": 0.2}, "atoms_within_3.6_Å_of_the_guest_xyz": "C 0.24 -1.13 -1.53; Si -0.05 1.49 1.73; O -1.75 1.43 -0.87; H 0.31 -2.18 -1.20; H -0.59 -1.07 -2.24; Si 1.80 -0.77 -2.39; O -1.51 2.28 1.62; O 0.81 2.83 1.27; O 0.17 0.88 3.26; O 3.04 -0.77 -1.31; Si -2.95 0.59 -1.64; O -3.36 -0.51 -0.52; Si -2.43 2.47 0.30; O -2.06 -2.32 1.76"}}}, "+1": {"mean_from_its_crystal_eV": {"r²SCAN": 2.25, "r²SCAN+rVV10": 2.14, "PBEsol": 2.4}, "mean_from_the_free_atom_eV": {"r²SCAN": 0.78, "r²SCAN+rVV10": 0.45, "PBEsol": 0.82, "HSE06": 0.93, "DD-PBE0": 0.68}, "r²SCAN_lowest_sites": {"cell 1": {"from_its_crystal_eV": 2.59, "charge_correction_in_that_eV": 0.33, "film's_bonds_changed": "none", "neighbours_Å": "O 2.11, O 2.15, O 2.37", "guest's_Bader_charge_e": 0.8, "cell's_moment_μB": 1.0, "guest's_Hirshfeld_moment_μB": 0.7, "highest_filled_level": {"over_the_film's_valence_edge_eV": 0.24, "share_on_the_guest": 0.66}, "lowest_empty_level": {"over_the_film's_valence_edge_eV": 1.99, "share_on_the_guest": 0.62}, "atoms_within_3.6_Å_of_the_guest_xyz": "O 0.20 2.09 -0.25; O 0.17 0.64 2.05; O -1.84 1.03 -1.08; Si -1.20 2.53 -0.99; H -2.28 -2.06 0.87; O 2.32 1.94 1.07; H -0.91 -3.07 0.38; Si 1.71 1.26 2.44; O 3.02 -0.09 -1.20; Si -0.67 -0.01 3.33; Si 1.44 3.09 0.27; O -0.07 -1.51 3.23; C -1.69 -2.94 1.14"}, "cell 2": {"from_its_crystal_eV": 2.46, "charge_correction_in_that_eV": 0.31, "film's_bonds_changed": "none", "neighbours_Å": "O 2.09, O 2.23, O 2.45", "guest's_Bader_charge_e": 0.8, "cell's_moment_μB": 1.0, "guest's_Hirshfeld_moment_μB": 0.61, "highest_filled_level": {"over_the_film's_valence_edge_eV": 0.69, "share_on_the_guest": 0.61}, "lowest_empty_level": {"over_the_film's_valence_edge_eV": 2.23, "share_on_the_guest": 0.58}, "atoms_within_3.6_Å_of_the_guest_xyz": "O -1.47 0.62 1.35; O 1.41 -0.36 1.69; O -0.66 2.24 -0.75; O 1.99 -1.94 -0.16; O -2.89 0.08 -0.97; Si -2.93 0.80 0.47; Si 1.99 -1.90 1.47; N 3.07 0.61 -0.59; Si 2.84 -1.00 -1.19; Si -1.17 1.68 2.65; Si -0.27 2.41 -2.34; O 2.01 -0.90 -2.58; O 1.27 1.94 -2.52; Si 1.91 0.82 2.75; O -0.19 -2.41 -2.46; O -1.20 1.32 -3.02; Si -1.39 3.26 0.32; O 0.80 -2.85 1.99; Si 2.53 2.05 -1.49"}, "cell 3": {"from_its_crystal_eV": 1.7, "charge_correction_in_that_eV": 0.33, "film's_bonds_changed": {"broken": {"Si–C": 1}}, "neighbours_Å": "C 1.92, O 2.05, Si 2.48", "guest's_Bader_charge_e": 0.76, "cell's_moment_μB": 1.0, "guest's_Hirshfeld_moment_μB": 0.24, "lowest_empty_level": {"over_the_film's_valence_edge_eV": 0.53, "share_on_the_guest": 0.27}, "atoms_within_3.6_Å_of_the_guest_xyz": "C 0.59 -1.38 -1.20; O -1.51 1.22 -0.66; H -0.29 -1.60 -1.82; Si 0.17 1.44 2.02; H 0.82 -2.27 -0.61; O -1.28 2.10 1.79; Si -2.73 0.39 -1.47; Si 2.07 -0.97 -2.19; O 1.08 2.63 1.42; O -3.09 -0.71 -0.34; Si -2.24 2.31 0.47; O 0.44 0.63 3.38; O -2.17 -0.12 2.85"}}}, "+2": {"mean_from_its_crystal_eV": {"r²SCAN": 3.26, "r²SCAN+rVV10": 3.1, "PBEsol": 3.08}, "mean_from_the_free_atom_eV": {"r²SCAN": 1.78, "r²SCAN+rVV10": 1.41, "PBEsol": 1.5, "HSE06": 1.63, "DD-PBE0": 1.28}, "r²SCAN_lowest_sites": {"cell 1": {"from_its_crystal_eV": 3.58, "charge_correction_in_that_eV": 1.28, "film's_bonds_changed": "none", "neighbours_Å": "N 2.03, O 2.05, O 2.15, N 2.15, O 2.36", "guest's_Bader_charge_e": 1.32, "cell's_moment_μB": 0, "lowest_empty_level": {"over_the_film's_valence_edge_eV": 2.7, "share_on_the_guest": 0.34}, "atoms_within_3.6_Å_of_the_guest_xyz": "N 0.80 -1.27 -1.37; O 0.49 0.99 1.72; O -1.80 0.67 -0.97; N -1.49 -1.21 0.97; O 2.26 -0.36 0.61; H 0.29 -2.14 -1.20; Si -2.65 -0.05 0.29; H -1.57 -2.10 0.48; Si 1.79 -0.08 2.16; Si 2.46 -1.47 -0.60; Si 0.38 -0.94 -3.10; Si -1.16 -1.39 2.78; Si -0.55 1.37 3.05; C 0.73 -1.35 3.06; N -2.98 1.22 1.35"}, "cell 2": {"from_its_crystal_eV": 3.22, "charge_correction_in_that_eV": 1.26, "film's_bonds_changed": "none", "neighbours_Å": "N 1.97, O 1.99, N 2.03, O 2.32", "guest's_Bader_charge_e": 1.28, "cell's_moment_μB": 0, "lowest_empty_level": {"over_the_film's_valence_edge_eV": 2.02, "share_on_the_guest": 0.47}, "atoms_within_3.6_Å_of_the_guest_xyz": "N 0.10 -1.73 -0.94; O 1.38 1.18 -0.81; N 0.24 0.06 2.01; O -1.69 -1.26 0.97; H -0.01 -1.66 -1.94; Si -1.28 -2.48 -0.08; Si -1.14 -0.99 2.50; Si 1.86 -0.73 2.13; N 1.42 -2.22 1.33; Si 0.99 1.47 -2.39; Si 2.30 1.84 0.42; Si 1.61 -2.49 -0.37; O -0.51 2.02 -2.23; Si 0.16 1.74 2.50; O 1.02 -0.01 -3.04; N 1.16 2.68 1.43; C 3.07 0.44 1.31; O 2.95 -1.66 -0.70; O -1.37 2.27 2.40"}, "cell 3": {"from_its_crystal_eV": 2.97, "charge_correction_in_that_eV": 1.27, "film's_bonds_changed": "none", "neighbours_Å": "N 1.99, O 1.99, N 2.01, N 2.28", "guest's_Bader_charge_e": 1.22, "cell's_moment_μB": 0, "atoms_within_3.6_Å_of_the_guest_xyz": "N -0.02 0.33 -1.96; O 0.07 -1.99 0.00; N -0.99 0.97 1.46; N 2.15 -0.38 0.66; H 0.77 0.98 -2.03; H 2.68 -0.08 -0.15; Si 1.70 -2.06 0.50; Si -1.52 1.45 -1.96; O 1.49 1.75 1.85; Si 0.07 2.43 1.79; Si -1.26 -0.25 2.75; O -0.30 -1.54 2.60; Si -2.56 1.73 0.96; Si 2.41 0.46 2.15; H -2.47 -1.87 -1.15; C -2.02 2.58 -0.57; Si 0.17 -0.93 -3.32; O 0.80 3.00 -1.57; Si -0.84 -3.39 -0.38; N -2.85 0.39 -2.13"}}}}, "doubts": ["Some of these results are doubtful; see the notes after them."], "notes_on_the_results": {"doubts": ["No lower charge than the stablest was tried."]}, "run_times": ["the guest's starting places, by geometry alone, 3 runs: 13 to 15 s each on 4 vCPUs (Intel Xeon).", "relaxations with a learned potential, and not DFT, 18 runs (123 atoms): 3 to 25 s each on one shared H100.", "relaxations at each charge, in r²SCAN at the searches' cutoff, in our DFT code, 3 runs (123 atoms): 886 to 1,929 s each on 8 vCPUs (AMD EPYC 9755).", "single points in r²SCAN, then r²SCAN+rVV10, then PBEsol, with the search for lower states, in our DFT code, 12 runs (122 to 123 atoms): 45 to 537 s each on 8 vCPUs (AMD EPYC, AMD EPYC 9755, Intel Xeon).", "single points in HSE06, then DD-PBE0, with the search for lower states, in our DFT code, 3 runs (122 atoms): 16 to 19 s each on one H200.", "relaxations of the film with the guest taken out, in r²SCAN at the searches' cutoff, in our DFT code, 5 runs (122 atoms): 148 to 737 s each on 4 vCPUs (AMD EPYC, AMD EPYC 9755, Intel Xeon).", "single points in HSE06, then DD-PBE0, with the search for lower states, in our DFT code, 9 runs (123 atoms): 15 to 42 s each on one H100.", "relaxations at each charge, in r²SCAN at the searches' cutoff, in our DFT code, 3 runs (123 atoms): 31 to 115 s each on 4 vCPUs (AMD EPYC).", "single points in r²SCAN, with the search for lower states, in our DFT code, 2 runs (122 atoms): 47 to 57 s each on 8 vCPUs (AMD EPYC 9755).", "the free atom in r²SCAN, in our DFT code (1 atoms): 19 s on 8 vCPUs (AMD EPYC).", "the free atom in r²SCAN+rVV10, in our DFT code (1 atoms): 18 s on 8 vCPUs (AMD EPYC).", "the free atom in PBEsol, in our DFT code (1 atoms): 8 s on 8 vCPUs (AMD EPYC).", "the free atom in HSE06, in our DFT code (1 atoms): 29 s on 8 vCPUs (AMD EPYC).", "the free atom in DD-PBE0, in our DFT code (1 atoms): 29 s on 8 vCPUs (AMD EPYC).", "the guest's own crystal, relaxed in r²SCAN, in our DFT code (2 atoms): 11 s on 8 vCPUs (AMD EPYC).", "the guest's own crystal, relaxed in r²SCAN+rVV10, in our DFT code (2 atoms): 12 s on 8 vCPUs (AMD EPYC).", "the guest's own crystal, relaxed in PBEsol, in our DFT code (2 atoms): 8 s on 8 vCPUs (AMD EPYC)."]}